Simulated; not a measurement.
{"formula": "C36H38", "space_group": "P-1", "property": "relaxed structure and formation energy", "method": {"name": "r²SCAN+rVV10", "program": "dft", "known_error": "On molecular and organic crystals with hydrogen in our tests, none with a Hubbard U, it put 14 formation energies 0.1 eV per atom below their measured enthalpies, and made volumes 5% too small, on average. Its competing phases and elements may have used any of our builds. Put on one zero, their energies agreed within 0.13 meV per atom in nine of ten, but about one magnetic run in fifty ended in another state."}, "notes": ["The hull is built from a list of measured and predicted phases of these elements, in the same method. Most of those were relaxed by a learned potential and then loosely by DFT, which in a few left the potential's cell as it was.", "The formation energy leaves out zero-point energy, which matters with so much hydrogen.", "The cohesive energy is relative to free atoms, and not to free molecules.", "An organic compound can lie far above the hull and still keep, since its bonds change only over high barriers.", "The groups are judged by their atoms' distances, and leave out bonds to metals.", "A label such as C1 counts that element's sites, in the structure's order.", "The formation energy is relative to graphite and H₂ molecules.", "Our list of phases has no other structure of this formula, so none was compared.", "In a crystal of molecules, the gap in r²SCAN+rVV10 was typically 35 to 45% narrower than by G₀W₀ in our tests."], "structure": {"cell": {"a": 6.248, "b": 9.406, "c": 11.374, "alpha": 103.04, "beta": 93.41, "gamma": 106.09}, "sites": [["C", "2i", 0.0212, 0.4089, 0.2226], ["C", "2i", 0.041, 0.4683, 0.4434], ["C", "2i", 0.0545, 0.5307, 0.6713], ["C", "2i", 0.1786, 0.9962, 0.6403], ["C", "2i", 0.1981, 0.3439, 0.2256], ["C", "2i", 0.2045, 0.2258, 0.8087], ["C", "2i", 0.2178, 0.4036, 0.4452], ["C", "2i", 0.2336, 0.1706, 0.675], ["C", "2i", 0.2729, 0.2833, 0.1156], ["C", "2i", 0.2949, 0.3428, 0.3397], ["C", "2i", 0.3048, 0.0027, 0.8554], ["C", "2i", 0.3241, 0.2337, 0.0169], ["C", "2i", 0.3359, 0.9487, 0.7218], ["C", "2i", 0.3629, 0.1792, 0.8924], ["C", "2i", 0.3646, 0.8046, 0.2614], ["C", "2i", 0.3919, 0.749, 0.1273], ["C", "2i", 0.4196, 0.979, 0.2948], ["C", "2i", 0.4772, 0.2431, 0.6577], ["H", "2i", 0.0036, 0.9429, 0.6504], ["H", "2i", 0.0322, 0.1757, 0.8244], ["H", "2i", 0.0569, 0.5892, 0.8646], ["H", "2i", 0.1188, 0.2045, 0.6179], ["H", "2i", 0.1313, 0.9526, 0.8701], ["H", "2i", 0.1923, 0.483, 0.6792], ["H", "2i", 0.1981, 0.9557, 0.5444], ["H", "2i", 0.1918, 0.7521, 0.2751], ["H", "2i", 0.2408, 0.3504, 0.8352], ["H", "2i", 0.2999, 0.4006, 0.5306], ["H", "2i", 0.2951, 0.824, 0.6979], ["H", "2i", 0.2779, 0.7817, 0.0688], ["H", "2i", 0.3072, 0.0138, 0.2369], ["H", "2i", 0.3513, 0.6241, 0.1006], ["H", "2i", 0.3924, 0.0199, 0.3892], ["H", "2i", 0.4136, 0.9656, 0.9131], ["H", "2i", 0.4324, 0.2941, 0.3448], ["H", "2i", 0.5023, 0.2075, 0.5622], ["H", "2i", 0.4808, 0.632, 0.3181]], "relaxed_in": "r²SCAN+rVV10", "before_relaxation": {"source": "a measured one from the Crystallography Open Database", "space_group": "P-1", "cell": {"a": 6.401, "b": 9.533, "c": 11.538, "alpha": 103.85, "beta": 92.84, "gamma": 105.71}, "sites": [["C", "2i", 0.0178, 0.4108, 0.2242], ["C", "2i", 0.04, 0.4684, 0.4427], ["C", "2i", 0.0553, 0.5298, 0.6689], ["C", "2i", 0.1829, 0.9952, 0.6427], ["C", "2i", 0.1899, 0.3467, 0.2245], ["C", "2i", 0.2002, 0.225, 0.8075], ["C", "2i", 0.2127, 0.4045, 0.4416], ["C", "2i", 0.2331, 0.1677, 0.6756], ["C", "2i", 0.2633, 0.2859, 0.1124], ["C", "2i", 0.2868, 0.345, 0.3351], ["C", "2i", 0.3014, 0.0073, 0.8562], ["C", "2i", 0.3128, 0.2377, 0.0157], ["C", "2i", 0.3361, 0.9512, 0.7243], ["C", "2i", 0.3538, 0.1815, 0.8911], ["C", "2i", 0.3755, 0.8048, 0.2593], ["C", "2i", 0.4075, 0.7475, 0.1269], ["C", "2i", 0.4254, 0.977, 0.2913], ["C", "2i", 0.4707, 0.2394, 0.6596], ["H", "2i", 0.0273, 0.9462, 0.6504], ["H", "2i", 0.0424, 0.1792, 0.8214], ["H", "2i", 0.0541, 0.5855, 0.854], ["H", "2i", 0.132, 0.2003, 0.6215], ["H", "2i", 0.1423, 0.96, 0.8667], ["H", "2i", 0.179, 0.4854, 0.6745], ["H", "2i", 0.2063, 0.9571, 0.5551], ["H", "2i", 0.2194, 0.7559, 0.2695], ["H", "2i", 0.2333, 0.3398, 0.831], ["H", "2i", 0.2832, 0.4015, 0.5186], ["H", "2i", 0.3037, 0.8396, 0.7045], ["H", "2i", 0.3049, 0.7776, 0.0725], ["H", "2i", 0.3213, 0.0081, 0.2363], ["H", "2i", 0.3706, 0.6334, 0.1038], ["H", "2i", 0.3993, 0.0163, 0.3787], ["H", "2i", 0.4031, 0.9749, 0.9107], ["H", "2i", 0.409, 0.2991, 0.3405], ["H", "2i", 0.4963, 0.205, 0.5717], ["H", "2i", 0.4957, 0.6485, 0.3212]]}}, "values": {"formation_energy_eV_per_atom": -0.024, "energy_above_hull_meV_per_atom": 142, "cohesive_energy_eV_per_atom": 4.97, "band_gap_eV": 2.75, "gap_is_direct": true, "least_direct_gap_eV": 2.75, "density_g_per_cm3": 1.26, "volume_Å3_per_atom": 8.38, "magnetic_order": "none", "covalent_groups_of_non_metals_per_formula_unit": {"C36H38": 1}, "dimensions_of_bonding": 0, "is_polar": false, "nearest_neighbours_Å": {"C–H": 1.08, "C–C": 1.21}, "neighbours": {"C1, C3, C7 and C10": "1 H at 1.08 Å and 2 C at 1.38 to 1.41 Å (C–C–C 121 to 122°)", "C2 and C5": "3 C at 1.40 to 1.48 Å", "C4, C6, C11, C16, C17 and C18": "2 H at 1.09 to 1.10 Å (107 to 108° apart) and 2 C at 1.53 to 1.55 Å (C–C–C 109 to 111°)", "C8, C13 and C15": "1 H at 1.09 to 1.10 Å and 3 C at 1.53 Å", "C9 and C12": "2 C (1 at 1.21 and 1 at 1.42 to 1.45 Å) (173 to 175° apart)", "C14": "4 C (1 at 1.45 and 3 at 1.55 Å)", "H1, H2, H3, H4, H5, H6, H7, H8, H9, H10, H11, H12, H13, H14, H15, H16, H17, H18 and H19": "1 C at 1.08 to 1.10 Å"}, "lowest_mixture_of_other_formulas": [{"formula": "CH4", "space_group": "I-43m", "share_of_atoms": 0.642, "formation_energy_eV_per_atom": -0.258, "structure_is_from": "the Materials Project"}, {"formula": "C", "share_of_atoms": 0.358}], "energy_above_that_mixture_meV_per_atom": 142}, "measured": ["Measured at 133 K: a = 6.401 Å, b = 9.533 Å, c = 11.538 Å, α = 103.85°, β = 92.84° and γ = 105.71° (New Journal of Chemistry, 2006; COD 7052235). The relaxed volume is 5.0% smaller. In the measured cell, the relaxed fractional coordinates put every atom but H within 0.11 Å of its measured place, and every H within 0.20 Å. A measured place of H is often rough, above all where it was found with X-rays, which hardly see H and put it too near the atom that it is bonded to.", "Measured: volume 8.83 Å³/atom (133 K, diffraction)."], "notes_on_the_results": {"notes": ["DFT reaches this structure both by itself and after a learned potential has taken the relaxation's first steps. No distortion of lower symmetry was looked for, except any that an order of spins or orbitals brings, so the crystal may be unstable against one.", "Its volume ends 5% smaller than in the measured structure from which it began. The calculation leaves out thermal and zero-point expansion.", "The strongest bonds, judged by their lengths, form separate C₃₆H₃₈ groups, and the shortest contact between those is H–H at 2.07 Å. Between atoms other than H it is C–C at 3.49 Å.", "No moments survive from a start with parallel spins.", "The band gap is direct, at the zone-boundary point k = (0.5, −0.5, 0.5). The conduction bands are as low at the zone-boundary point k = (0.5, −0.5, 0), to within 0.01 eV. Here k is in the reciprocal axes of the conventional cell."]}, "run_times": {"relaxation_and_ground_state": ["The learned potential PET-MAD, first guess at the structure, which DFT may not use (74 atoms): 32 s on 4 vCPUs (Intel Xeon).", "r²SCAN+rVV10 single point, 2 runs (74 atoms, spin-polarised): 18 s (16 k-points) and 26 s (18 k-points) on 16 vCPUs (Intel Xeon).", "r²SCAN+rVV10 relaxation, 4 runs (74 atoms): from 20 s (16 k-points, 2 steps) to 35 s (72 k-points, 2 steps) on 16 vCPUs (Intel Xeon), summing to 1.9 min.", "r²SCAN+rVV10 single point with band energies, 3 runs (74 atoms, 16 k-points): from 23 s (bands at 30 k-points) to 38 s (bands at 53 k-points) on 16 vCPUs (Intel Xeon), summing to 93 s.", "Together these used 68 vCPU-minutes."]}}